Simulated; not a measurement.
{"formula": "ZrTi2Pd", "space_group": "P4/mmm", "property": "orbital make-up of the electronic states", "method": {"name": "r²SCAN, with Löwdin's projections of the states", "program": "our DFT code", "known_error": "In our tests on 61 crystals, our DFT code and VASP agreed within 0.05 eV on a centre and 1 point on a share nine times in ten, but another choice of orbitals often changes a share by 10 to 60% of itself, and typically moves a centre by 0.1 eV, or by 0.3 for an early metal's d and 0.7 for a metal's p."}, "notes": ["Our DFT code projects the states on free atoms' orbitals, made orthogonal by Löwdin's method, and our own script averages over energy, so counts and shares are approximate.", "A shell's centre is the mean energy of the middle 80% of its filled states, over all its element's atoms, and its marks are the means around their 10% and 90% points. Its count includes its share of the bonds, so a formally empty shell has one too.", "Energies are from the Fermi level, and states are counted down to −12 eV, or −17 for Zr 4d and Ti 3d. A shell may have gaps between its marks, so its centre is a mean and needn't be a level. Weight in a distant band can pull a mark far out, and the centre too.", "Densities of states are of both spins, and are converged to about 5%, except beside narrow peaks and in dips. Those at the Fermi level are averaged over about 0.1 eV, so beside a steep edge they take in its tail.", "The rest of the states lies in shells that aren't named, such as most elements' outer s, or in no orbital, as between the atoms. Most metals' empty p shells aren't projected on, so their neighbours' counts and shares take in part of that weight."], "values": {"filled_shells": {"Zr 4d": {"electrons_per_atom": 3.3, "centre_eV": -1.44, "lower_mark_eV": -3.0, "upper_mark_eV": -0.5}, "Ti 3d": {"electrons_per_atom": 2.8, "centre_eV": -1.47, "lower_mark_eV": -4.1, "upper_mark_eV": -0.2}, "Pd 4d": {"electrons_per_atom": 9.2, "centre_eV": -4.06, "lower_mark_eV": -4.9, "upper_mark_eV": -2.6}}, "states_at_the_fermi_level_per_eV_per_atom": 0.94, "mean_states_per_eV_per_atom_in_ranges_from_the_fermi_level": {"−1.5 to 0 eV": 1.1, "−0.3 to 0 eV": 0.89, "0 to 0.3 eV": 1.06, "0 to 1.5 eV": 1.44}, "shares_at_the_fermi_level_percent": {"Ti 3d": 66, "Zr 4d": 14, "Pd 4d": 5, "the rest": 15}, "states_at_the_fermi_level_per_eV_per_atom_of_its_element": {"Zr 4d": 0.51, "Ti 3d": 1.24, "Pd 4d": 0.2}}, "structure": {"cell": {"a": 3.166, "c": 7.066}, "sites": [["Zr", "1a", 0, 0, 0], ["Ti", "2h", 0.5, 0.5, 0.2772], ["Pd", "1b", 0, 0, 0.5]], "relaxed_in": "r²SCAN", "starting_structure": "a calculated one from the Alexandria database"}, "ground_state": {"method": "r²SCAN", "program": "our DFT code", "energy_above_hull_meV_per_atom": 81, "magnetic_order": "none"}, "notes_on_the_results": {"notes": ["Within 1.5 eV of the Fermi level the density of states, per eV and atom and averaged over about 0.1 eV, is highest (2.10) at +0.80 eV. Within 1.5 eV of the Fermi level it is lowest (0.86) at −0.10 eV."]}, "run_times": {"this_property": ["Our DFT code, r²SCAN single point with density of states (4 atoms, 605 k-points, 4,410-point k-mesh for the density of states): 19 s on 4 vCPUs (AMD EPYC)."]}}